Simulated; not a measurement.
{"title": "Selective deposition: binding and first reactions of MeSO₃H [methanesulfonic acid] on amorphous HfO₂ with 6.7 OH per nm²", "notation": "A star marks what is bound to the surface.", "series": [{"series": "Selective deposition: MeSO₃H [methanesulfonic acid] on each surface", "what_changes": "the surface"}, {"series": "Selective deposition: each inhibitor on amorphous HfO₂ with 6.7 OH per nm²", "what_changes": "the inhibitor"}], "method": {"slab": "The slab was cut from a glass that the learned potential PET-MAD-S 1.6 quenched from the melt, and that r²SCAN+rVV10 relaxed to zero stress. Its lower part is held, and carries three split water molecules. That potential placed the water, and annealed the slab, and r²SCAN+rVV10 then chose among several forms. For this record DFT relaxed all but the 49 held atoms of the slab's 105 (Hf₂₈H₁₄O₆₃), in a periodic cell of 11.05 by 10.82 Å at 92° (1.19 nm²) that is 32.5 Å high.", "dft": "Plane-wave PAW DFT, with a cutoff of 540 eV (around which the plane waves fade out), the Γ point alone, Gaussian smearing of 0.01 eV and a dipole correction. Each gas is one molecule in a box, at the same cutoff. Structures were converged on r²SCAN+rVV10's own forces, to 0.03 eV/Å unless a doubt says otherwise, by our optimiser, in which a learned potential only chooses the next point. Each energy is then a single point with a search for lower electronic states, magnetic ones included. The values in HSE06-D3(BJ), optB88-vdW, rev-vdW-DF2 and ωB97M-V are such single points on r²SCAN+rVV10's structures, and not those methods' own minima or saddles.", "search_for_poses": "Poses of the whole molecule were proposed by the learned potential PET-MAD-S 1.6.0 and another learned potential, from 240 starts and by brief heating. DFT relaxed 7 of the lowest. The bound state is the lowest that stayed whole, of those and of the reactions' own starts, and a lower one may exist.", "search_for_reactions": "The sorts of reaction were chosen by rule, from the molecule's groups and the face's sites. Each was searched with the potential PET-MAD (PET-MAD-S 1.6, learned from r²SCAN without spin), with D3(BJ) added, from many docked starts at a few sites of each kind and from the lowest poses, by climbing from half-made bonds and by driving them. A second search with a learned potential proposed further paths. DFT followed the likeliest paths of the likeliest sorts, going by their tops and by how firmly their products are held. A product is its own path's, and a lower one may lie at another site. A saddle has a negative curvature in DFT, and was followed down on both sides. No barrier was searched for between the gas, the bound state and a path's own start, unless its outcome or doubts say so. A lower path, or another reaction altogether, may exist.", "warnings": "The optimiser's points go through the program's interface for dynamics, which can warn of a trajectory's energy whenever the search jumps to an unrelated structure. A real change of electronic state at a given structure shows against its single point, and is then listed as a doubt.", "states": "All of these are r²SCAN+rVV10's, unless a key names another method. An atom's number is its place in the cell, and a bonded neighbour is any atom within about 1.3 times the sum of the covalent radii, which at a saddle can be a mere contact. Energies count from the surface before the step, with any arriving gas far away. An imaginary wavenumber is from DFT's curvature along a direction that the optimiser's model gave, so its size is a lower limit. A slab's gap and edges are those of the whole thin slab at its k-points, surface states and underside included, so they aren't the material's own. Where a molecule has no bound empty level, its LUMO is a state of its box. The dipole is the whole cell's, and is positive where its positive end is on top. Positions are those of the molecule and the atoms that hold it, with the vacuum along +z."}, "known_errors": ["This method's transition states missed our check against measurements: r²SCAN+rVV10 put 18 of 19, mostly of small molecules on silicon and metals, lower against the gas than experiments do, and was off by 0.38 eV on average (76% of their mean size, or 3.7 decades in a rate at 250 °C), and rev-vdW-DF2 by 0.30 eV (59%). A second check judged r²SCAN+rVV10's mean errors by pass marks that we fixed beforehand. Its measurements are mostly of small molecules, and its desorptions mostly of weakly bound ones, near 200 K. The 55 free-energy barriers to desorption from metals were 22% off, mostly too high, which passes, but is no better than guessing one value for all (rev-vdW-DF2 was 30% off, mostly too low, and misses). Without Au and Ag r²SCAN+rVV10's error is 32%, which would miss. The 31 on bare oxides and graphite were 18% off, which passes (rev-vdW-DF2 was 29% off, and misses). The 20 prefactors of desorption were 1.5 decades off, mostly too high, which only just passes, but is no better than guessing one value for all. The 16 free-energy barriers to a first reaction on metals were 26% off, mostly too low, which misses (rev-vdW-DF2 was 26% off, mostly too low, and misses). The 14 free-energy barriers to a layer's decomposition on metals were 51% off, mostly too high, which misses, and is no better than guessing one value for all (rev-vdW-DF2 was 50% off, and misses). The worst was four times too high, in a perfect layer that left its fragments no free site, and 3 more layers gave no value. The 10 chances that a precursor reacts at a collision were 4.2 decades off, too high in 8, which misses, and is no better than guessing one value for all (rev-vdW-DF2 was 4.0 decades off, too high in 8, and misses). About half of those references are our estimates from the dose that saturates a face, whereas the calculation is for its best site. The 12 chances that H₂ or CH₄ reacts at a collision with a metal were 1.6 decades off, too high in 12, which passes (rev-vdW-DF2 was 1.0 decades off, too high in 10, and passes). The 43 full layers' densities were 27% off, which misses. On metals the outcome was right for 42 of 43 molecules that react on heating, and 18 of 27 that leave whole, which misses. Another 5 of its slowest cases hadn't ended. No rate was checked for a precursor of Mo, Ru or Hf, on a native oxide, or for any precursor on a layer.", "In r²SCAN+rVV10, 39 bound states moved by 0.02 eV on average (1% of the binding), and by 0.2 eV at most. The tops of 34 fastest reactions moved by 0.11 eV (11% of the barrier): four were lower by 0.1 to 0.5 eV, and three were higher, the worst by 0.8 and 1.2 eV. Once a slower reaction's top fell by 0.5 eV, which made it the fastest. Both searches share their potentials and their rules for sites, so they can miss the same path.", "Outside the rates, energies are electronic ones, extrapolated to no smearing, with no zero-point, thermal or entropy terms and no spin–orbit coupling. They hold for this slab and coverage, and the slab's size wasn't varied for this case.", "The face is one ideal slab, without steps, defects or impurities other than any that its description names, and it carries one such molecule in each cell.", "These are calculated steps on ideal slabs, and no forecast of whether or where a film grows, even where the methods agree. A rule that we built on such steps called 22 of 50 published cases of selective deposition rightly (44%), where always saying “no selectivity” gets 25."], "doubts": ["This is one patch of 1.2 nm² of one glass, whose sites differ from each other and from other patches'."], "binding": {"value": {"quantity": "adsorption energy, which is negative where it binds. With its sign turned it's the barrier to desorption, if none lies in the way of adsorption", "eV": {"r²SCAN+rVV10": -1.21, "HSE06-D3(BJ)": -1.32, "optB88-vdW": -1.2, "rev-vdW-DF2": -1.04, "ωB97M-V": -1.21}, "agreement": "The slab's 5 methods with dispersion agree on the sign, and span 0.28 eV, or 23% of r²SCAN+rVV10's value."}, "relaxed_poses_above_the_lowest_in_r²SCAN+rVV10_eV": "0.00 (it reacted), 0.02 (it reacted), 0.11 (it reacted), 0.38 (it reacted), 0.38 (it reacted), 0.97, 1.13. These are the relaxations' own energies, before any search for a lower magnetic state.", "held_by": "1 hydrogen bond between its H and the face's O and 1 hydrogen bond between its O and the face's H", "shortest_distances_Å": {"its H to the face's O": 1.44, "its O to the face's H": 2.26}, "its_most_stretched_bond": "O–H, by 9%", "states": {"the surface alone": {"bonded_neighbours_Å": {"Hf79": "O65 2.09, O51 2.10, O75 2.12, O53 2.15, O78 2.15, O97 2.16, O81 2.31", "O97": "H98 0.96, Hf79 2.16, Hf55 2.18"}, "bader_charges_e": {"Hf79": 2.7, "O97": -1.29}, "gap_eV": {"r²SCAN+rVV10": 4.29, "HSE06-D3(BJ)": 5.31}, "band_edges_from_the_vacuum_eV": {"r²SCAN+rVV10": {"highest_filled": -5.69, "lowest_empty": -1.4}, "HSE06-D3(BJ)": {"highest_filled": -6.39, "lowest_empty": -1.07}}, "dipole_e_Å": 0.45}, "the free molecule": {"bonded_neighbours_Å": {"S107": "O108 1.42, O109 1.43, O110 1.61, C106 1.77", "O108": "S107 1.42", "H114": "O110 0.97"}, "bader_charges_e": {"S107": 3.29, "O108": -1.37, "H114": 0.62}, "homo_lumo_gap_eV": {"r²SCAN+rVV10": 7.47, "HSE06-D3(BJ)": 8.05}}, "the bound molecule": {"bonded_neighbours_Å": {"Hf79": "O65 2.08, O51 2.10, O75 2.13, O78 2.14, O53 2.15, O97 2.26, O81 2.31", "O97": "H98 0.97, Hf55 2.20, Hf79 2.26", "S107": "O109 1.43, O108 1.46, O110 1.56, C106 1.76", "O108": "S107 1.46", "H114": "O110 1.05"}, "bader_charges_e": {"Hf79": 2.71, "O97": -1.3, "S107": 3.29, "O108": -1.41, "H114": 0.66, "sum over the atoms from the gas": -0.08}, "gap_eV": {"r²SCAN+rVV10": 4.25, "HSE06-D3(BJ)": 5.33}, "dipole_e_Å": 0.19}}, "vibrations": {"method": "r²SCAN+rVV10, harmonic, with imaginary wavenumbers written as negative", "moving_atoms": "CH5O4S", "zero_point_energy_less_the_reactants_eV": 0.02, "wavenumbers_per_cm": [3709, 3155, 3152, 3044, 2249, 1457, 1444, 1438, 1348, 1329, 1136, 1088, 978, 966, 893, 835, 757, 735, 528, 512, 474, 427, 383, 335, 321, 313, 273, 168, 130, 80, 71, 58, 39]}, "positions_Å": "O51 3.56 13.66 15.42; O53 -0.37 13.97 14.19; Hf55 3.93 15.50 16.80; O65 1.79 14.66 13.19; O75 1.33 12.02 15.01; O78 0.45 15.87 15.82; Hf79 1.53 14.14 15.19; O81 2.89 15.99 15.03; O97 2.03 14.52 17.35; H98 1.35 15.17 17.60; C106 -0.58 10.78 18.29; S107 -0.22 12.50 18.27; O108 -0.44 13.07 16.94; O109 -0.91 13.13 19.35; O110 1.32 12.45 18.53; H111 -0.04 10.27 17.49; H112 -1.65 10.66 18.17; H113 -0.27 10.41 19.27; H114 1.73 13.32 18.10"}, "reactions": [{"sort": "condensation of its O–H with the face's O–H group", "equation": "OH* + MeSO₃H → O₃SMe* + H₂O (path 1 of 2)", "reacting_bonds": {"where_the_path's_search_began": "in place of an OH bonded to one Hf, with the acid's other O binding", "bonds_to_form": ["H114–O103", "Hf55–O109"], "bonds_to_break": ["O110–H114"], "bonds_free_to_break_or_stay": ["Hf55–O103"]}, "outcome": "One saddle was found on the path. At the path's start a proton had already moved. Driven back in DFT, that met no clear barrier. The product has a lower form, which DFT relaxed from another start, and the way to it wasn't calculated. DFT relaxed another start at this site to a minimum with the by-product still adsorbed, and that gives the products on the surface. No way to it was joined.", "doubts": ["Some of these results are doubtful; see the notes after them."], "values": [{"quantity": "energy of the highest saddle, from the reactants apart", "eV": {"r²SCAN+rVV10": -1.24, "HSE06-D3(BJ)": -1.27, "optB88-vdW": -1.14, "rev-vdW-DF2": -1.07, "ωB97M-V": -1.19}, "agreement": "The slab's 5 methods with dispersion agree on the sign, and span 0.20 eV, or 16% of r²SCAN+rVV10's value."}, {"quantity": "largest rise to a saddle on the path itself", "definition": "The energy of the saddle less that of the path's start.", "eV": {"r²SCAN+rVV10": 0.05, "HSE06-D3(BJ)": 0.06, "optB88-vdW": 0.04, "rev-vdW-DF2": 0.05, "ωB97M-V": 0.02}, "agreement": "The slab's 5 methods with dispersion span 0.04 eV, or 80% of r²SCAN+rVV10's value."}, {"quantity": "reaction energy with all the products on the surface, from the reactants apart", "eV": {"r²SCAN+rVV10": -2.09, "HSE06-D3(BJ)": -2.06, "optB88-vdW": -1.97, "rev-vdW-DF2": -1.87, "ωB97M-V": -2.08}, "agreement": "The slab's 5 methods with dispersion agree on the sign, and span 0.22 eV, or 11% of r²SCAN+rVV10's value."}, {"quantity": "reaction energy with the by-product in the gas, from the reactants apart", "eV": {"r²SCAN+rVV10": -1.02, "HSE06-D3(BJ)": -1.17, "optB88-vdW": -0.99, "rev-vdW-DF2": -0.94, "ωB97M-V": -1.06}, "agreement": "The slab's 5 methods with dispersion agree on the sign, and span 0.23 eV, or 23% of r²SCAN+rVV10's value."}, {"quantity": "the same, with the product in its settled form", "eV": {"r²SCAN+rVV10": -1.36, "HSE06-D3(BJ)": -1.43, "optB88-vdW": -1.28, "rev-vdW-DF2": -1.17, "ωB97M-V": -1.43}, "agreement": "The slab's 5 methods with dispersion agree on the sign, and span 0.26 eV, or 19% of r²SCAN+rVV10's value."}, {"quantity": "desorption energy of the by-product, which includes the surface's relaxation afterwards, with no barrier searched for", "eV": {"r²SCAN+rVV10": 1.07, "HSE06-D3(BJ)": 0.89, "optB88-vdW": 0.98, "rev-vdW-DF2": 0.94, "ωB97M-V": 1.01}, "agreement": "The slab's 5 methods with dispersion agree on the sign, and span 0.18 eV, or 17% of r²SCAN+rVV10's value."}], "notes": ["In the potential, 10 of the 19 paths that were found reached the product with no saddle."], "states": [{"state": "the path's start", "is": "a minimum", "energy_eV": -1.29, "lengths_Å": {"H114–O103": 1.03, "Hf55–O109": 3.63, "O110–H114": 1.51, "Hf55–O103": 2.25}, "bonded_neighbours_Å": {"Hf55": "O81 2.02, O70 2.04, O94 2.16, O97 2.16, O72 2.22, O103 2.25, O51 2.29", "O103": "H104 0.97, H114 1.03, Hf55 2.25", "O109": "S107 1.47", "O110": "S107 1.48", "H114": "O103 1.03"}, "bader_charges_e": {"Hf55": 2.72, "O103": -1.25, "O109": -1.42, "O110": -1.4, "H114": 0.66, "sum over the atoms from the gas": -0.16}, "gap_eV": {"r²SCAN+rVV10": 4.34, "HSE06-D3(BJ)": 5.44}, "dipole_e_Å": 0.25}, {"state": "the saddle", "is": "a saddle", "energy_eV": -1.24, "lengths_Å": {"H114–O103": 1.02, "Hf55–O109": 3.07, "O110–H114": 1.55, "Hf55–O103": 2.28}, "angles_deg": {"O110–H114–O103": 169, "Hf55–O103–H114": 122, "O103–Hf55–O109": 66}, "imaginary_wavenumber_per_cm": 46, "bonded_neighbours_Å": {"Hf55": "O81 2.03, O70 2.06, O94 2.15, O97 2.16, O72 2.20, O103 2.28, O51 2.37", "O103": "H104 0.97, H114 1.02, Hf55 2.28", "O109": "S107 1.47", "O110": "S107 1.47", "H114": "O103 1.02"}, "bader_charges_e": {"Hf55": 2.73, "O103": -1.25, "O109": -1.43, "O110": -1.4, "H114": 0.66}, "gap_eV": {"r²SCAN+rVV10": 4.34, "HSE06-D3(BJ)": 5.43}, "dipole_e_Å": 0.26}, {"state": "the path's end", "is": "a minimum", "energy_eV": -1.39, "lengths_Å": {"H114–O103": 1.0, "Hf55–O109": 2.3, "O110–H114": 1.65, "Hf55–O103": 2.32}, "bonded_neighbours_Å": {"Hf55": "O81 2.00, O70 2.09, O94 2.14, O72 2.18, O97 2.19, O109 2.30, O103 2.32", "O103": "H104 0.96, H114 1.00, Hf55 2.32", "O109": "S107 1.50, Hf55 2.30", "O110": "S107 1.46", "H114": "O103 1.00"}, "bader_charges_e": {"Hf55": 2.75, "O103": -1.24, "O109": -1.43, "O110": -1.4, "H114": 0.66}, "gap_eV": {"r²SCAN+rVV10": 4.38, "HSE06-D3(BJ)": 5.33}, "dipole_e_Å": 0.54, "other_bonds_since_the_reactants": "O51–Hf55 parted"}, {"state": "the surface after the step", "is": "a minimum", "lengths_Å": {"Hf55–O109": 2.16}, "bonded_neighbours_Å": {"Hf55": "O70 2.04, O81 2.07, O109 2.16, O97 2.17, O72 2.17, O94 2.20, O51 2.27", "O109": "S107 1.51, Hf55 2.16", "O110": "S107 1.44"}, "bader_charges_e": {"Hf55": 2.75, "O109": -1.43, "O110": -1.4}, "gap_eV": {"r²SCAN+rVV10": 4.31, "HSE06-D3(BJ)": 5.4}, "band_edges_from_the_vacuum_eV": {"r²SCAN+rVV10": {"highest_filled": -5.73, "lowest_empty": -1.43}, "HSE06-D3(BJ)": {"highest_filled": -6.43, "lowest_empty": -1.02}}, "dipole_e_Å": 0.42}, {"state": "the leaving gas", "is": "a molecule of H₂O", "lengths_Å": {"H114–O103": 0.96}, "bonded_neighbours_Å": {"O103": "H114 0.96, H104 0.96", "H114": "O103 0.96"}, "bader_charges_e": {"O103": -1.14, "H114": 0.57}, "homo_lumo_gap_eV": {"r²SCAN+rVV10": 7.22, "HSE06-D3(BJ)": 7.97}}, {"state": "the settled product", "bonded_neighbours_Å": {"Hf55": "O70 2.01, O81 2.05, O97 2.18, O72 2.18, O94 2.19, O109 2.22, O51 2.22", "O109": "S107 1.50, Hf55 2.22", "O110": "S107 1.47, Hf71 2.30"}, "bader_charges_e": {"Hf55": 2.74, "O109": -1.42, "O110": -1.42}, "gap_eV": {"r²SCAN+rVV10": 4.29, "HSE06-D3(BJ)": 5.27}, "dipole_e_Å": 0.61}, {"state": "the products together on the surface", "bonded_neighbours_Å": {"Hf55": "O81 2.01, O70 2.11, O94 2.16, O103 2.16, O72 2.17, O109 2.21, O97 2.25", "O103": "H114 0.98, H104 1.03, Hf55 2.16", "O109": "S107 1.51, Hf55 2.21", "O110": "S107 1.45", "H114": "O103 0.98"}, "bader_charges_e": {"Hf55": 2.77, "O103": -1.31, "O109": -1.42, "O110": -1.4, "H114": 0.65}, "gap_eV": {"r²SCAN+rVV10": 4.37, "HSE06-D3(BJ)": 5.3}, "dipole_e_Å": 0.45}], "positions_Å": {"the saddle": "O51 3.92 2.90 15.16; Hf55 4.13 4.65 16.74; O70 5.89 5.28 15.88; O72 5.01 2.83 17.59; O81 3.24 5.24 15.01; O94 3.01 6.42 17.20; O97 2.39 3.44 17.13; O103 5.38 5.53 18.44; H104 6.24 5.09 18.37; C106 2.45 4.03 21.89; S107 3.46 4.16 20.45; O108 3.86 2.81 20.08; O109 2.64 4.82 19.41; O110 4.59 5.03 20.82; H111 3.05 3.57 22.68; H112 1.60 3.40 21.65; H113 2.13 5.03 22.18; H114 5.10 5.43 19.41", "the surface after the step": "O51 3.89 2.85 15.32; Hf55 4.17 4.60 16.74; O70 5.88 5.33 15.89; O72 5.06 2.80 17.57; O81 3.21 5.17 15.00; O94 3.01 6.42 17.15; O97 2.33 3.58 17.24; C106 5.25 5.38 21.19; S107 5.99 5.19 19.59; O108 6.54 3.85 19.54; O109 4.81 5.33 18.66; O110 6.92 6.27 19.41; H111 6.04 5.27 21.93; H112 4.49 4.61 21.31; H113 4.81 6.37 21.25"}, "notes_on_the_results": {"doubts": ["Another proposed path, which might be lower, came to nothing in DFT. The path has a hump, at which no saddle was found."]}}, {"sort": "scission of its O–H bond", "equation": "MeSO₃H → O₃SMe* + H*, by O–H scission", "reacting_bonds": {"where_the_path's_search_began": "with the molecule's H brought to an OH bonded to one Hf, and its O to a Hf atom bonded to six O", "bonds_to_form": ["H114–O100", "O109–Hf73"], "bonds_to_break": ["O110–H114"]}, "outcome": "No barrier was found along this path. DFT followed it downhill to the reacted state. It starts 0.31 eV below the reactants apart, with the gas's nearest atom 2.6 Å from one of the surface's.", "values": [{"quantity": "reaction energy with all the products on the surface, from the reactants apart", "eV": {"r²SCAN+rVV10": -2.15, "HSE06-D3(BJ)": -2.18, "optB88-vdW": -1.98, "rev-vdW-DF2": -1.83, "ωB97M-V": -2.16}, "agreement": "The slab's 5 methods with dispersion agree on the sign, and span 0.35 eV, or 16% of r²SCAN+rVV10's value."}], "states": [{"state": "the path's end", "is": "a minimum", "energy_eV": -2.15, "lengths_Å": {"H114–O100": 0.98, "O109–Hf73": 2.27, "O110–H114": 1.82}, "bonded_neighbours_Å": {"Hf73": "8 O at 2.05 to 2.56, S107 3.00", "O100": "H114 0.98, H101 1.02, Hf71 2.17", "O109": "S107 1.50, Hf73 2.27", "O110": "S107 1.49, Hf73 2.56", "H114": "O100 0.98"}, "bader_charges_e": {"Hf73": 2.75, "O100": -1.31, "O109": -1.41, "O110": -1.43, "H114": 0.66, "sum over the atoms from the gas": -0.16}, "gap_eV": {"r²SCAN+rVV10": 4.34, "HSE06-D3(BJ)": 5.28}, "dipole_e_Å": 0.39, "other_bonds_since_the_reactants": "Hf73–S107 and Hf73–O110 formed"}]}, {"sort": "condensation of its O–H with the face's O–H group", "equation": "OH* + MeSO₃H → O₃SMe* + H₂O (path 2 of 2)", "reacting_bonds": {"where_the_path's_search_began": "at a Hf atom bonded to six O, beside an OH bonded to one Hf, with the acid's other O binding", "bonds_to_form": ["H114–O100", "Hf73–O109"], "bonds_to_break": ["O110–H114"], "bonds_free_to_break_or_stay": ["Hf71–O100"]}, "outcome": "No barrier was found along this path. DFT followed it downhill to the reacted state. It starts 0.27 eV below the reactants apart, with the gas's nearest atom 2.7 Å from one of the surface's. The product has a lower form, which DFT relaxed from another start, and the way to it wasn't calculated.", "doubts": ["Some of these results are doubtful; see the notes after them."], "values": [{"quantity": "reaction energy with all the products on the surface, from the reactants apart", "eV": {"r²SCAN+rVV10": -2.15, "HSE06-D3(BJ)": -2.19, "optB88-vdW": -1.98, "rev-vdW-DF2": -1.83, "ωB97M-V": -2.16}, "agreement": "The slab's 5 methods with dispersion agree on the sign, and span 0.36 eV, or 17% of r²SCAN+rVV10's value."}, {"quantity": "reaction energy with the by-product in the gas, from the reactants apart", "eV": {"r²SCAN+rVV10": -0.12, "HSE06-D3(BJ)": -0.24, "optB88-vdW": -0.1, "rev-vdW-DF2": 0.0, "ωB97M-V": -0.2}, "agreement": "The slab's 5 methods with dispersion span 0.24 eV, or 200% of r²SCAN+rVV10's value."}, {"quantity": "the same, with the product in its settled form", "eV": {"r²SCAN+rVV10": -1.05, "HSE06-D3(BJ)": -1.16, "optB88-vdW": -0.96, "rev-vdW-DF2": -0.86, "ωB97M-V": -1.11}, "agreement": "The slab's 5 methods with dispersion agree on the sign, and span 0.30 eV, or 29% of r²SCAN+rVV10's value."}, {"quantity": "desorption energy of the by-product, which includes the surface's relaxation afterwards, with no barrier searched for", "eV": {"r²SCAN+rVV10": 2.03, "HSE06-D3(BJ)": 1.95, "optB88-vdW": 1.88, "rev-vdW-DF2": 1.83, "ωB97M-V": 1.96}, "agreement": "The slab's 5 methods with dispersion agree on the sign, and span 0.20 eV, or 10% of r²SCAN+rVV10's value."}], "states": [{"state": "the path's end", "is": "a minimum", "energy_eV": -2.15, "lengths_Å": {"H114–O100": 0.98, "Hf73–O109": 2.27, "O110–H114": 1.83, "Hf71–O100": 2.17}, "bonded_neighbours_Å": {"Hf71": "O56 2.00, O80 2.04, O70 2.08, O61 2.13, O67 2.14, O100 2.17", "Hf73": "8 O at 2.05 to 2.57, S107 3.00", "O100": "H114 0.98, H101 1.02, Hf71 2.17", "O109": "S107 1.50, Hf73 2.27", "O110": "S107 1.49, Hf73 2.57", "H114": "O100 0.98"}, "bader_charges_e": {"Hf71": 2.71, "Hf73": 2.75, "O100": -1.31, "O109": -1.41, "O110": -1.43, "H114": 0.66}, "gap_eV": {"r²SCAN+rVV10": 4.34, "HSE06-D3(BJ)": 5.28}, "dipole_e_Å": 0.39, "other_bonds_since_the_reactants": "Hf73–S107 and Hf73–O110 formed"}, {"state": "the surface after the step", "is": "a minimum", "lengths_Å": {"Hf73–O109": 2.28}, "bonded_neighbours_Å": {"Hf71": "O56 1.94, O80 2.04, O70 2.06, O67 2.07, O61 2.08, H102 2.34", "Hf73": "8 O at 2.06 to 2.44, S107 2.94", "O109": "S107 1.50, Hf73 2.28", "O110": "S107 1.48, Hf73 2.43"}, "bader_charges_e": {"Hf71": 2.66, "Hf73": 2.75, "O109": -1.41, "O110": -1.41}, "gap_eV": {"r²SCAN+rVV10": 3.87, "HSE06-D3(BJ)": 4.9}, "band_edges_from_the_vacuum_eV": {"r²SCAN+rVV10": {"highest_filled": -6.14, "lowest_empty": -2.27}, "HSE06-D3(BJ)": {"highest_filled": -6.84, "lowest_empty": -1.94}}, "dipole_e_Å": 0.24, "other_bonds_since_the_reactants": "Hf24–O51, Hf73–S107 and Hf73–O110 formed, and O51–Hf55 parted"}, {"state": "the settled product", "bonded_neighbours_Å": {"Hf71": "O56 2.01, O80 2.05, O70 2.09, O61 2.12, O110 2.13, O67 2.16", "Hf73": "O59 1.97, O76 2.07, O63 2.07, O77 2.12, O67 2.28, O66 2.28, O109 2.68", "O109": "S107 1.46, Hf73 2.68", "O110": "S107 1.50, Hf71 2.13"}, "bader_charges_e": {"Hf71": 2.72, "Hf73": 2.71, "O109": -1.42, "O110": -1.42}, "gap_eV": {"r²SCAN+rVV10": 4.34, "HSE06-D3(BJ)": 5.32}, "dipole_e_Å": 0.56}], "notes_on_the_results": {"doubts": ["By the surface after the step, Hf24–O51 formed, and O51–Hf55 parted too. The energies include that."]}}], "rates": {"about": "Rates are by transition-state theory, from each named method's energies on r²SCAN+rVV10's structures, with a value for each temperature. The spread is the range of the methods' logarithms. rev-vdW-DF2 and optB88-vdW are close kin, so their agreement shows little. Gases are ideal, with their translation, rigid rotation, symmetry number and spin. Calculated vibrations are r²SCAN+rVV10's harmonic ones, of the whole molecule and of the surface's light atoms that it engages. A small imaginary one counts as real, and any under 50 cm⁻¹ is raised to that. Estimated vibrations come from a rule of ours, which turns a gas's rigid motions into soft vibrations and is fitted to calculated ones, so their prefactors are only typical ones. On 919 calculated states, most of them outside that fit, it misses the free energy's thermal part by 12% on average (about 13-fold in a rate at 280 °C), and by far more with bulky ligands, so it's shifted to match a like calculated state where there is one. Every site is taken to cover 0.2 nm², to match the calculated one, to ignore its neighbours and to trap each molecule that strikes it while it's empty. Desorption follows from that by detailed balance. “At once” marks a constant over kT/h, about 10¹³ s⁻¹, where this theory fails and no spread is given. A reaction's rate is how fast an unreacted site is converted for good, if that were its only reaction. A product can fall back until its by-product leaves, or until a further step uses it up, which is assumed to take a second. Only the time that a site spends unreacted is counted, so a rate can exceed that step's. A reaction with no barrier, whose product lies below the bound molecule, is taken straight from the gas, with no wait as that molecule, so its rate is an upper limit. The rate includes the wait for a molecule, so it can't exceed the collisions, and methods that all reach that limit may still differ on the barrier. Tunnelling, other conformers and a weakly bound molecule's free gliding are left out, so the spread isn't the whole error. These are single steps on an ideal face, and not rates of growth.", "celsius": [150, 250, 350, 450], "gas_pressure_Pa": 10, "log10_collisions_with_a_site_per_second": [4.4, 4.4, 4.3, 4.3], "the_whole_molecule": {"vibrations": "calculated", "entropy_of_adsorption_J_per_mol_K_at_250_C_and_1_bar": -185, "desorption": {"log10_prefactor_per_second_at_250_C": 17.8, "arrhenius_activation_energy_eV_at_250_C": {"r²SCAN+rVV10": 1.15, "rev-vdW-DF2": 0.98, "optB88-vdW": 1.14, "HSE06-D3(BJ)": 1.26, "ωB97M-V": 1.15}, "log10_rate_constant_per_second": {"r²SCAN+rVV10": [4.2, 6.8, 8.6, 9.8], "rev-vdW-DF2": [6.1, 8.4, 9.9, 11.0], "optB88-vdW": [4.2, 6.8, 8.6, 9.8], "HSE06-D3(BJ)": [2.9, 5.8, 7.7, 9.1], "ωB97M-V": [4.1, 6.7, 8.5, 9.8], "spread": [3.2, 2.6, 2.2, 1.9]}}, "log10_share_of_sites_taken_if_it_did_not_react": {"r²SCAN+rVV10": [-0.2, -2.4, -4.2, -5.5], "rev-vdW-DF2": [-1.7, -4.0, -5.5, -6.6], "optB88-vdW": [-0.2, -2.5, -4.2, -5.5], "HSE06-D3(BJ)": [0.0, -1.4, -3.3, -4.8], "ωB97M-V": [-0.2, -2.4, -4.2, -5.5], "spread": [1.7, 2.6, 2.2, 1.8]}}, "reactions": [{"equation": "OH* + MeSO₃H → O₃SMe* + H₂O (path 1 of 2)", "vibrations": "calculated and estimated", "over_its_transition_state_from_the_bound_molecule": {"log10_prefactor_per_second_at_250_C": 12.7, "arrhenius_activation_energy_eV_at_250_C": {"r²SCAN+rVV10": 0.04, "rev-vdW-DF2": 0.04, "optB88-vdW": 0.14, "HSE06-D3(BJ)": 0.12, "ωB97M-V": 0.09}, "log10_rate_constant_per_second": {"r²SCAN+rVV10": [12.3, 12.4, 12.4, 12.5], "rev-vdW-DF2": [12.3, 12.3, 12.4, 12.5], "optB88-vdW": [11.1, 11.4, 11.6, 11.8], "HSE06-D3(BJ)": [11.3, 11.6, 11.8, 11.9], "ωB97M-V": [11.7, 11.9, 12.0, 12.1], "spread": [1.2, 1.0, 0.8, 0.7]}}, "log10_reverse_rate_constant_per_second": {"r²SCAN+rVV10": [2.7, 4.7, 6.1, 7.1], "rev-vdW-DF2": [3.3, 5.2, 6.5, 7.5], "optB88-vdW": [2.9, 4.9, 6.2, 7.2], "HSE06-D3(BJ)": [5.2, 6.5, 7.5], "ωB97M-V": [2.3, 4.4, 5.8, 6.9]}, "desorption_of_its_by_product": {"log10_prefactor_per_second_at_250_C": 16.4, "arrhenius_activation_energy_eV_at_250_C": {"r²SCAN+rVV10": 0.97, "rev-vdW-DF2": 0.84, "optB88-vdW": 0.88, "HSE06-D3(BJ)": 0.79, "ωB97M-V": 0.91}, "log10_rate_constant_per_second": {"r²SCAN+rVV10": [4.9, 7.1, 8.6, 9.6], "rev-vdW-DF2": [6.4, 8.4, 9.6, 10.6], "optB88-vdW": [5.9, 7.9, 9.3, 10.2], "HSE06-D3(BJ)": [7.0, 8.8, 10.0, 10.9], "ωB97M-V": [5.5, 7.6, 9.0, 10.0], "spread": [2.1, 1.7, 1.4, 1.3]}}, "log10_chance_that_a_colliding_molecule_reacts_before_it_leaves": {"r²SCAN+rVV10": [0.0, 0.0, 0.0, 0.0], "rev-vdW-DF2": [0.0, 0.0, 0.0, 0.0], "optB88-vdW": [0.0, 0.0, 0.0, 0.0], "HSE06-D3(BJ)": [0.0, 0.0, 0.0, 0.0], "ωB97M-V": [0.0, 0.0, 0.0, 0.0], "spread": [0.0, 0.0, 0.0, 0.0]}, "log10_rate_per_site_per_second_if_it_were_the_only_reaction": {"r²SCAN+rVV10": [4.4, 4.4], "rev-vdW-DF2": [4.4, 4.4], "optB88-vdW": [4.4, 4.4], "HSE06-D3(BJ)": [4.4, 4.4], "ωB97M-V": [4.4, 4.4]}}, {"equation": "MeSO₃H → O₃SMe* + H*, by O–H scission", "note": "No barrier was found on the path to its product. By r²SCAN+rVV10 at 350 °C its product mostly falls back, so its rate rests on the assumed further step, and would be higher if that is quicker.", "vibrations": "calculated", "log10_rate_per_site_per_second_if_it_were_the_only_reaction": {"r²SCAN+rVV10": [4.4, 4.4, 2.7, 0.4], "rev-vdW-DF2": [4.4, 2.9, 0.2, -1.8], "optB88-vdW": [4.4, 4.1, 1.4, -0.7], "HSE06-D3(BJ)": [4.4, 4.4, 3.0, 0.7], "ωB97M-V": [4.4, 4.4, 2.8, 0.5], "spread": [0.0, 1.5, 2.8, 2.5]}}, {"equation": "OH* + MeSO₃H → O₃SMe* + H₂O (path 2 of 2)", "note": "No barrier was found on the path to its product.", "vibrations": "calculated and estimated", "log10_rate_per_site_per_second_if_it_were_the_only_reaction": {"r²SCAN+rVV10": [4.4, 4.4], "rev-vdW-DF2": [4.4, 3.0, 2.4, 2.4], "optB88-vdW": [4.4, 4.1, 3.1], "HSE06-D3(BJ)": [4.4, 4.4, 4.1, 3.9], "ωB97M-V": [4.4, 4.4, 3.9, 3.6]}}]}, "run_times": ["placing of the adsorbate's starts, by geometry alone: 2 s on 4 vCPUs (Intel Xeon).", "relaxations with a learned potential, and not DFT, 2 runs (114 atoms): 3 to 40 s each on one shared H100.", "anneals by molecular dynamics, and relaxations with a learned potential, and not DFT, 4 runs (111 to 114 atoms): 42 to 73 s each on one shared H100.", "search for poses with the learned potential PET-MAD-S 1.6.0 and D3 (114 atoms): 1,086 s on 16 vCPUs (AMD EPYC).", "r²SCAN+rVV10 relaxation, with the learned potential PET-MAD choosing the steps, 19 runs (105 to 114 atoms): 45 to 265 s each on 16 vCPUs (AMD EPYC, Intel Xeon).", "r²SCAN+rVV10 single point, with a search for lower electronic states, 20 runs (105 to 114 atoms): 84 to 365 s each on 16 vCPUs (AMD EPYC, Intel Xeon).", "r²SCAN+rVV10 relaxation of a molecule in the DFT code, with the learned potential PET-MAD choosing the steps, 3 runs (3 to 9 atoms): 13 to 23 s each on 8 vCPUs (AMD EPYC).", "r²SCAN+rVV10 single point of a molecule in the DFT code, with a search for lower electronic states, 3 runs (3 to 9 atoms): 12 to 21 s each on 8 vCPUs (AMD EPYC).", "search for the step's paths with the learned potential PET-MAD and D3(BJ), 2 runs (114 atoms): 4,021 to 5,029 s each on 16 vCPUs (AMD EPYC).", "first guesses at the step's saddles with the learned potential PET-MAD and D3(BJ), 2 runs (114 atoms): 234 to 384 s each on 16 vCPUs (AMD EPYC, Intel Xeon).", "searches for saddles and their ends with a learned potential, and not DFT, 6 runs (114 atoms): 35 to 284 s each on one shared H100.", "turning groups about their bonds, with no energies, 2 runs: 2 s each on 4 vCPUs (Intel Xeon).", "checks of the proposed structures with the learned potential PET-MAD and D3(BJ), 2 runs (114 atoms): 189 to 231 s each on 8 vCPUs (AMD EPYC, Intel Xeon).", "r²SCAN+rVV10 search for saddles and their ends in the DFT code, with the learned potential PET-MAD choosing the steps, 4 runs (114 atoms): 237 to 3,406 s each on 16 vCPUs (AMD EPYC).", "rev-vdW-DF2 single point of a molecule in the DFT code, with a search for lower electronic states, 3 runs (3 to 9 atoms): 15 to 22 s each on 8 vCPUs (AMD EPYC).", "optB88-vdW single point of a molecule in the DFT code, with a search for lower electronic states, 3 runs (3 to 9 atoms): 10 to 17 s each on 8 vCPUs (AMD EPYC).", "HSE06-D3(BJ) single point of a molecule in the DFT code, with a search for lower electronic states, 3 runs (3 to 9 atoms): 12 to 26 s each on 8 vCPUs (AMD EPYC, Intel Xeon).", "ωB97M-V single point of a molecule in the DFT code, with a search for lower electronic states, 3 runs (3 to 9 atoms): 35 to 60 s each on 8 vCPUs (AMD EPYC).", "rev-vdW-DF2 single point, with a search for lower electronic states, 7 runs (105 to 114 atoms): 45 to 155 s each on 16 vCPUs (AMD EPYC).", "optB88-vdW single point, with a search for lower electronic states, 7 runs (105 to 114 atoms): 53 to 104 s each on 16 vCPUs (AMD EPYC, Intel Xeon).", "HSE06-D3(BJ) single point, with a search for lower electronic states, 3 runs (105 to 114 atoms): 21 to 23 s each on one H200.", "ωB97M-V single point, with a search for lower electronic states, 3 runs (105 to 114 atoms): 40 to 50 s each on one H200.", "rev-vdW-DF2 single points on 2 structures in the DFT code, with a search for lower electronic states (114 atoms): 142 s on 16 vCPUs (AMD EPYC).", "optB88-vdW single points on 2 structures in the DFT code, with a search for lower electronic states (114 atoms): 112 s on 16 vCPUs (AMD EPYC).", "HSE06-D3(BJ) single points on 2 structures in the DFT code, with a search for lower electronic states (114 atoms): 45 s on one H200.", "ωB97M-V single points on 2 structures in the DFT code, with a search for lower electronic states (114 atoms): 88 s on one H200.", "rev-vdW-DF2 single points on 4 structures in the DFT code, with a search for lower electronic states (114 atoms): 312 s on 16 vCPUs (AMD EPYC).", "optB88-vdW single points on 4 structures in the DFT code, with a search for lower electronic states (114 atoms): 340 s on 16 vCPUs (AMD EPYC).", "HSE06-D3(BJ) single points on 4 structures in the DFT code, with a search for lower electronic states (114 atoms): 92 s on one H200.", "ωB97M-V single points on 4 structures in the DFT code, with a search for lower electronic states (114 atoms): 202 s on one H100.", "r²SCAN+rVV10 force constants by finite differences in the DFT code, 7 runs (105 to 114 atoms): 181 to 1,224 s each on 16 vCPUs (AMD EPYC).", "r²SCAN+rVV10 force constants by finite differences in the DFT code (9 atoms): 201 s on 8 vCPUs (AMD EPYC).", "HSE06-D3(BJ) single point, with a search for lower electronic states (114 atoms): 20 s on one H100.", "ωB97M-V single point, with a search for lower electronic states (114 atoms): 63 s on one H100.", "HSE06-D3(BJ) single point, with a search for lower electronic states, 3 runs (111 to 114 atoms): 384 to 741 s each on 16 vCPUs (AMD EPYC, Intel Xeon).", "ωB97M-V single point, with a search for lower electronic states, 3 runs (111 to 114 atoms): 1,519 to 1,623 s each on 16 vCPUs (AMD EPYC)."]}